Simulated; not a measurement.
{"material": "amorphous Nb₀.₈Zr₀.₂O₂.₄ on GaN", "family": "amorphous insulators on GaN and silicon carbide", "design": {"channel": "GaN", "host": "Nb", "guest": "Zr", "share": 0.2, "nitrogen": 0}, "what": "one periodic stack of amorphous Nb₀.₈Zr₀.₂O₂.₄ and GaN(0001), with two interfaces", "formula": "Ga120Nb24Zr6H18N120O81", "method": "Quenched from the melt with the learned potential PET-MAD, and partly relaxed in r²SCAN with the channel's inner planes held. The barriers use this stack's line-up, HSE06 edges for the channel, and dielectric-dependent PBE0 edges for the vibrating glass. The channel is two mirrored halves, whose backs are capped with hydrogen and face each other across a gap.", "check_against_measurements": {"summary": "Barriers for holes were compared with 18 photoemission values from three groups, mostly of simple oxides on GaN. A change of insulator within one group's values was 0.63 eV off, against 1.03 eV for predicting no change, but among the metal oxides alone it was hardly better than predicting no change. Barriers for electrons failed the same check (1.6 eV off, no better than no change), and oxynitrides, the interface's own dipole and the other properties are unchecked.", "properties": {"barrier for holes": {"bar": "missed, with an error in a change of 0.63 eV, where 0.5 was allowed and predicting no change gives 1.03", "least_change_taken_as_resolved": "0.65 eV"}}, "failed": {"barrier for electrons": "an error in a change of 1.63 eV, against a bar of 0.50 and 1.60 for predicting no change"}}, "known_limit": "Against 12 measured cases on GaN and SiC, ten of this method's conduction edges were within about 0.8 eV, as often high as low. MgO's was about 3 eV too low, and that of an oxide of Al and Ti 1.5 eV too high. So a change in the barrier for electrons between insulators was no better than predicting none.", "caveats": ["By our own rule, a cell is partly crystallised if its cations' strongest Bragg peak is over half a perfect crystal's. Glassy ones have 0.15 to 0.4 of it, and some lie between.", "The hybrid's gaps of these glasses can miss those of real films by about 2 eV either way. Silica's is 9.9 eV against a measured 8.9 (Afanas'ev and Stesmans, 2000), and MgO's barriers on GaN are 2.3 eV for holes and 0.1 for electrons, against a measured 1.2 and 2.8 (Supardan and colleagues, 2019)."], "quench_ps": 13.8, "partly_crystallised": false, "strongest_bragg_peak_of_the_cations": 0.347, "barriers_ev": {"electrons": 1.03, "holes": 0.931}, "r2scan_gap_at_one_k_point_ev": 2.368, "largest_force_left_ev_angstrom": 0.518, "structure_from_learned_potential": {"lattice_angstrom": [[9.567, 5.524, 0.0], [-9.567, 5.524, 0.0], [0.0, 0.0, 49.156]], "sites_fractional": [["Ga", 0.9947, 0.5035, 0.5732], ["Ga", 0.1625, 0.8429, 0.5723], ["Ga", 0.9918, 0.0013, 0.5698], ["Ga", 0.163, 0.3356, 0.5641], ["Ga", 0.3289, 0.669, 0.5693], ["Ga", 0.3377, 0.1716, 0.5694], ["Ga", 0.498, 0.4994, 0.5702], ["Ga", 0.6588, 0.8391, 0.5713], ["Ga", 0.4904, 0.9965, 0.572], ["Ga", 0.6648, 0.3354, 0.5709], ["Ga", 0.8307, 0.6725, 0.5707], ["Ga", 0.8331, 0.1708, 0.5703], ["N", 0.1606, 0.6719, 0.5594], ["N", 0.3289, 0.0016, 0.557], ["N", 0.1655, 0.1684, 0.5583], ["N", 0.3314, 0.5015, 0.5573], ["N", 0.4931, 0.8349, 0.5566], ["N", 0.5013, 0.3365, 0.5561], ["N", 0.6614, 0.6714, 0.5586], ["N", 0.8275, 0.0026, 0.5567], ["N", 0.661, 0.1649, 0.559], ["N", 0.8299, 0.5043, 0.558], ["N", 0.9974, 0.8377, 0.5569], ["N", 0.9987, 0.3393, 0.5568], ["Ga", 0.165, 0.6676, 0.5189], ["Ga", 0.3329, 0.9992, 0.518], ["Ga", 0.1666, 0.1651, 0.5175], ["Ga", 0.335, 0.5017, 0.5171], ["Ga", 0.5, 0.8345, 0.5178], ["Ga", 0.5009, 0.3337, 0.5174], ["Ga", 0.6666, 0.668, 0.5185], ["Ga", 0.8321, 0.9999, 0.5177], ["Ga", 0.6649, 0.1658, 0.5187], ["Ga", 0.8328, 0.5006, 0.5185], ["Ga", 0.0002, 0.8335, 0.5179], ["Ga", 0.998, 0.3342, 0.5172], ["N", 0.0, 0.5, 0.5049], ["N", 0.1667, 0.8333, 0.5049], ["N", 0.0, 0.0, 0.5049], ["N", 0.1667, 0.3333, 0.5049], ["N", 0.3333, 0.6667, 0.5049], ["N", 0.3333, 0.1667, 0.5049], ["N", 0.5, 0.5, 0.5049], ["N", 0.6667, 0.8333, 0.5049], ["N", 0.5, 0.0, 0.5049], ["N", 0.6667, 0.3333, 0.5049], ["N", 0.8333, 0.6667, 0.5049], ["N", 0.8333, 0.1667, 0.5049], ["Ga", 0.0, 0.5, 0.4651], ["Ga", 0.1667, 0.8333, 0.4651], ["Ga", 0.0, 0.0, 0.4651], ["Ga", 0.1667, 0.3333, 0.4651], ["Ga", 0.3333, 0.6667, 0.4651], ["Ga", 0.3333, 0.1667, 0.4651], ["Ga", 0.5, 0.5, 0.4651], ["Ga", 0.6667, 0.8333, 0.4651], ["Ga", 0.5, 0.0, 0.4651], ["Ga", 0.6667, 0.3333, 0.4651], ["Ga", 0.8333, 0.6667, 0.4651], ["Ga", 0.8333, 0.1667, 0.4651], ["N", 0.1667, 0.6667, 0.4521], ["N", 0.3333, 1.0, 0.4521], ["N", 0.1667, 0.1667, 0.4521], ["N", 0.3333, 0.5, 0.4521], ["N", 0.5, 0.8333, 0.4521], ["N", 0.5, 0.3333, 0.4521], ["N", 0.6667, 0.6667, 0.4521], ["N", 0.8333, 1.0, 0.4521], ["N", 0.6667, 0.1667, 0.4521], ["N", 0.8333, 0.5, 0.4521], ["N", 0.0, 0.8333, 0.4521], ["N", 1.0, 0.3333, 0.4521], ["Ga", 0.1667, 0.6667, 0.4123], ["Ga", 0.3333, 1.0, 0.4123], ["Ga", 0.1667, 0.1667, 0.4123], ["Ga", 0.3333, 0.5, 0.4123], ["Ga", 0.5, 0.8333, 0.4123], ["Ga", 0.5, 0.3333, 0.4123], ["Ga", 0.6667, 0.6667, 0.4123], ["Ga", 0.8333, 1.0, 0.4123], ["Ga", 0.6667, 0.1667, 0.4123], ["Ga", 0.8333, 0.5, 0.4123], ["Ga", 0.0, 0.8333, 0.4123], ["Ga", 1.0, 0.3333, 0.4123], ["N", 0.0, 0.5, 0.3993], ["N", 0.1667, 0.8333, 0.3993], ["N", 0.0, 0.0, 0.3993], ["N", 0.1667, 0.3333, 0.3993], ["N", 0.3333, 0.6667, 0.3993], ["N", 0.3333, 0.1667, 0.3993], ["N", 0.5, 0.5, 0.3993], ["N", 0.6667, 0.8333, 0.3993], ["N", 0.5, 0.0, 0.3993], ["N", 0.6667, 0.3333, 0.3993], ["N", 0.8333, 0.6667, 0.3993], ["N", 0.8333, 0.1667, 0.3993], ["Ga", 0.0, 0.5, 0.3594], ["Ga", 0.1667, 0.8333, 0.3594], ["Ga", 0.0, 0.0, 0.3594], ["Ga", 0.1667, 0.3333, 0.3594], ["Ga", 0.3333, 0.6667, 0.3594], ["Ga", 0.3333, 0.1667, 0.3594], ["Ga", 0.5, 0.5, 0.3594], ["Ga", 0.6667, 0.8333, 0.3594], ["Ga", 0.5, 0.0, 0.3594], ["Ga", 0.6667, 0.3333, 0.3594], ["Ga", 0.8333, 0.6667, 0.3594], ["Ga", 0.8333, 0.1667, 0.3594], ["N", 0.1667, 0.6667, 0.3464], ["N", 0.3333, 1.0, 0.3464], ["N", 0.1667, 0.1667, 0.3464], ["N", 0.3333, 0.5, 0.3464], ["N", 0.5, 0.8333, 0.3464], ["N", 0.5, 0.3333, 0.3464], ["N", 0.6667, 0.6667, 0.3464], ["N", 0.8333, 1.0, 0.3464], ["N", 0.6667, 0.1667, 0.3464], ["N", 0.8333, 0.5, 0.3464], ["N", 0.0, 0.8333, 0.3464], ["N", 1.0, 0.3333, 0.3464], ["H", 0.3333, 1.0, 0.3257], ["H", 0.1667, 0.1667, 0.3257], ["H", 0.3333, 0.5, 0.3257], ["H", 0.5, 0.8333, 0.3257], ["H", 0.6667, 0.6667, 0.3257], ["H", 0.6667, 0.1667, 0.3257], ["H", 0.8333, 0.5, 0.3257], ["H", 0.0, 0.8333, 0.3257], ["H", 1.0, 0.3333, 0.3257], ["Ga", 0.0022, 0.5037, 0.0003], ["Ga", 0.1714, 0.8364, 0.9991], ["Ga", 0.0002, 0.0022, 0.9978], ["Ga", 0.1664, 0.3321, 0.0069], ["Ga", 0.3372, 0.6678, 0.0013], ["Ga", 0.338, 0.1659, 0.9993], ["Ga", 0.5014, 0.4973, 0.0026], ["Ga", 0.6663, 0.8323, 0.0004], ["Ga", 0.5025, 0.9973, 0.0004], ["Ga", 0.6706, 0.332, 0.9998], ["Ga", 0.8333, 0.6679, 0.9989], ["Ga", 0.8348, 0.1676, 0.9987], ["N", 0.1701, 0.6695, 0.0135], ["N", 0.3357, 0.9994, 0.0134], ["N", 0.1697, 0.166, 0.0128], ["N", 0.334, 0.4992, 0.0138], ["N", 0.5014, 0.8313, 0.0141], ["N", 0.5034, 0.3315, 0.0132], ["N", 0.6677, 0.6666, 0.0138], ["N", 0.8336, 0.0003, 0.0125], ["N", 0.6688, 0.1651, 0.0132], ["N", 0.8354, 0.5029, 0.0126], ["N", 0.0025, 0.8357, 0.0111], ["N", 0.0009, 0.3356, 0.0134], ["Ga", 0.1672, 0.6678, 0.0528], ["Ga", 0.3337, 0.9993, 0.0526], ["Ga", 0.1671, 0.1643, 0.0531], ["Ga", 0.3347, 0.5015, 0.054], ["Ga", 0.5007, 0.8337, 0.0532], ["Ga", 0.5006, 0.3322, 0.0528], ["Ga", 0.6678, 0.6676, 0.053], ["Ga", 0.8334, 0.0002, 0.0522], ["Ga", 0.6668, 0.1662, 0.0526], ["Ga", 0.8333, 0.5007, 0.0524], ["Ga", 0.0005, 0.8336, 0.0518], ["Ga", 0.9981, 0.3335, 0.0535], ["N", 0.0, 0.5, 0.0659], ["N", 0.1667, 0.8333, 0.0659], ["N", 0.0, 0.0, 0.0659], ["N", 0.1667, 0.3333, 0.0659], ["N", 0.3333, 0.6667, 0.0659], ["N", 0.3333, 0.1667, 0.0659], ["N", 0.5, 0.5, 0.0659], ["N", 0.6667, 0.8333, 0.0659], ["N", 0.5, 0.0, 0.0659], ["N", 0.6667, 0.3333, 0.0659], ["N", 0.8333, 0.6667, 0.0659], ["N", 0.8333, 0.1667, 0.0659], ["Ga", 0.0, 0.5, 0.1057], ["Ga", 0.1667, 0.8333, 0.1057], ["Ga", 0.0, 0.0, 0.1057], ["Ga", 0.1667, 0.3333, 0.1057], ["Ga", 0.3333, 0.6667, 0.1057], ["Ga", 0.3333, 0.1667, 0.1057], ["Ga", 0.5, 0.5, 0.1057], ["Ga", 0.6667, 0.8333, 0.1057], ["Ga", 0.5, 0.0, 0.1057], ["Ga", 0.6667, 0.3333, 0.1057], ["Ga", 0.8333, 0.6667, 0.1057], ["Ga", 0.8333, 0.1667, 0.1057], ["N", 0.1667, 0.6667, 0.1187], ["N", 0.3333, 1.0, 0.1187], ["N", 0.1667, 0.1667, 0.1187], ["N", 0.3333, 0.5, 0.1187], ["N", 0.5, 0.8333, 0.1187], ["N", 0.5, 0.3333, 0.1187], ["N", 0.6667, 0.6667, 0.1187], ["N", 0.8333, 1.0, 0.1187], ["N", 0.6667, 0.1667, 0.1187], ["N", 0.8333, 0.5, 0.1187], ["N", 0.0, 0.8333, 0.1187], ["N", 1.0, 0.3333, 0.1187], ["Ga", 0.1667, 0.6667, 0.1585], ["Ga", 0.3333, 1.0, 0.1585], ["Ga", 0.1667, 0.1667, 0.1585], ["Ga", 0.3333, 0.5, 0.1585], ["Ga", 0.5, 0.8333, 0.1585], ["Ga", 0.5, 0.3333, 0.1585], ["Ga", 0.6667, 0.6667, 0.1585], ["Ga", 0.8333, 1.0, 0.1585], ["Ga", 0.6667, 0.1667, 0.1585], ["Ga", 0.8333, 0.5, 0.1585], ["Ga", 0.0, 0.8333, 0.1585], ["Ga", 1.0, 0.3333, 0.1585], ["N", 0.0, 0.5, 0.1715], ["N", 0.1667, 0.8333, 0.1715], ["N", 0.0, 0.0, 0.1715], ["N", 0.1667, 0.3333, 0.1715], ["N", 0.3333, 0.6667, 0.1715], ["N", 0.3333, 0.1667, 0.1715], ["N", 0.5, 0.5, 0.1715], ["N", 0.6667, 0.8333, 0.1715], ["N", 0.5, 0.0, 0.1715], ["N", 0.6667, 0.3333, 0.1715], ["N", 0.8333, 0.6667, 0.1715], ["N", 0.8333, 0.1667, 0.1715], ["Ga", 0.0, 0.5, 0.2113], ["Ga", 0.1667, 0.8333, 0.2113], ["Ga", 0.0, 0.0, 0.2113], ["Ga", 0.1667, 0.3333, 0.2113], ["Ga", 0.3333, 0.6667, 0.2113], ["Ga", 0.3333, 0.1667, 0.2113], ["Ga", 0.5, 0.5, 0.2113], ["Ga", 0.6667, 0.8333, 0.2113], ["Ga", 0.5, 0.0, 0.2113], ["Ga", 0.6667, 0.3333, 0.2113], ["Ga", 0.8333, 0.6667, 0.2113], ["Ga", 0.8333, 0.1667, 0.2113], ["N", 0.1667, 0.6667, 0.2244], ["N", 0.3333, 1.0, 0.2244], ["N", 0.1667, 0.1667, 0.2244], ["N", 0.3333, 0.5, 0.2244], ["N", 0.5, 0.8333, 0.2244], ["N", 0.5, 0.3333, 0.2244], ["N", 0.6667, 0.6667, 0.2244], ["N", 0.8333, 1.0, 0.2244], ["N", 0.6667, 0.1667, 0.2244], ["N", 0.8333, 0.5, 0.2244], ["N", 0.0, 0.8333, 0.2244], ["N", 1.0, 0.3333, 0.2244], ["H", 0.3333, 1.0, 0.2451], ["H", 0.1667, 0.1667, 0.2451], ["H", 0.3333, 0.5, 0.2451], ["H", 0.5, 0.8333, 0.2451], ["H", 0.6667, 0.6667, 0.2451], ["H", 0.6667, 0.1667, 0.2451], ["H", 0.8333, 0.5, 0.2451], ["H", 0.0, 0.8333, 0.2451], ["H", 1.0, 0.3333, 0.2451], ["O", 0.9729, 0.6244, 0.8818], ["Nb", 0.1136, 0.0456, 0.6951], ["O", 0.3265, 0.5391, 0.8211], ["O", 0.7949, 0.4494, 0.7516], ["O", 0.1553, 0.4108, 0.8736], ["O", 0.9233, 0.7115, 0.6579], ["O", 0.5511, 0.7025, 0.9185], ["O", 0.6672, 0.3337, 0.6087], ["O", 0.6235, 0.5096, 0.9139], ["O", 0.873, 0.9215, 0.6529], ["O", 0.3164, 0.5153, 0.6924], ["Nb", 0.6316, 0.6267, 0.9441], ["O", 0.988, 0.3765, 0.6648], ["Zr", 0.7869, 0.0169, 0.6313], ["O", 0.2336, 0.9758, 0.906], ["O", 0.1507, 0.8689, 0.6952], ["Nb", 0.5442, 0.8621, 0.9327], ["O", 0.9829, 0.3366, 0.7333], ["O", 0.8391, 0.0501, 0.8559], ["O", 0.829, 0.059, 0.799], ["O", 0.6067, 0.7821, 0.8403], ["O", 0.6486, 0.378, 0.8578], ["Nb", 0.2386, 0.376, 0.8466], ["O", 0.0743, 0.2786, 0.8236], ["O", 0.9626, 0.0026, 0.6064], ["O", 0.7888, 0.6031, 0.7102], ["O", 0.5305, 0.8205, 0.7862], ["Nb", 0.8804, 0.1911, 0.8303], ["O", 0.2303, 0.6852, 0.6521], ["O", 0.7037, 0.1871, 0.8255], ["Nb", 0.7525, 0.5895, 0.6735], ["O", 0.4998, 0.9722, 0.9635], ["O", 0.7317, 0.1314, 0.6511], ["O", 0.5826, 0.8957, 0.8888], ["O", 0.5594, 0.151, 0.9206], ["O", 0.863, 0.1922, 0.6068], ["O", 0.5686, 0.513, 0.6562], ["O", 0.8039, 0.3932, 0.91], ["O", 0.6381, 0.803, 0.9631], ["O", 0.151, 0.0122, 0.653], ["Nb", 0.1933, 0.6706, 0.945], ["O", 0.6814, 0.7223, 0.6864], ["O", 0.9058, 0.3566, 0.7951], ["O", 0.3476, 0.6657, 0.606], ["O", 0.3763, 0.1814, 0.6058], ["Nb", 0.7594, 0.3825, 0.8285], ["O", 0.5608, 0.7059, 0.7285], ["O", 0.5229, 0.7823, 0.6575], ["O", 0.9303, 0.2625, 0.9132], ["O", 0.7591, 0.71, 0.8688], ["Nb", 0.22, 0.7556, 0.6883], ["Nb", 0.317, 0.0387, 0.6345], ["O", 0.9985, 0.0363, 0.9621], ["Zr", 0.8444, 0.3342, 0.6361], ["Nb", 0.4779, 0.6853, 0.6943], ["O", 0.7805, 0.6939, 0.7577], ["Nb", 0.766, 0.7665, 0.724], ["O", 0.5949, 0.5894, 0.7984], ["O", 0.7312, 0.4202, 0.6568], ["O", 0.369, 0.9369, 0.657], ["O", 0.3463, 0.1469, 0.9631], ["Nb", 0.694, 0.9821, 0.7726], ["O", 0.881, 0.5936, 0.8284], ["O", 0.4262, 0.9568, 0.6083], ["Nb", 0.7217, 0.8759, 0.8757], ["O", 0.0823, 0.1992, 0.6888], ["O", 0.8509, 0.7172, 0.6069], ["O", 0.4284, 0.2114, 0.6541], ["O", 0.4894, 0.4577, 0.6061], ["O", 0.9678, 0.4749, 0.6088], ["O", 0.3978, 0.7977, 0.7038], ["O", 0.9387, 0.9117, 0.7129], ["O", 0.3343, 0.6562, 0.9632], ["O", 0.9111, 0.3629, 0.851], ["Nb", 0.7426, 0.2449, 0.9345], ["O", 0.1068, 0.5874, 0.7036], ["O", 0.6374, 0.8827, 0.6065], ["O", 0.2366, 0.2054, 0.8515], ["O", 0.0588, 0.9118, 0.86], ["O", 0.6539, 0.3772, 0.799], ["Zr", 0.9849, 0.4355, 0.8911], ["O", 0.3881, 0.2361, 0.8935], ["Nb", 0.4017, 0.7973, 0.6332], ["Zr", 0.3708, 0.0269, 0.9379], ["O", 0.7694, 0.9322, 0.7462], ["O", 0.2476, 0.126, 0.7175], ["O", 0.7988, 0.6729, 0.9619], ["O", 0.1478, 0.5825, 0.912], ["O", 0.1519, 0.8935, 0.6091], ["Nb", 0.8558, 0.3284, 0.759], ["O", 0.5201, 0.4209, 0.7487], ["O", 0.4927, 0.4958, 0.965], ["O", 0.0358, 0.5382, 0.9638], ["O", 0.6949, 0.1414, 0.7584], ["O", 0.7015, 0.3264, 0.9636], ["Nb", 0.5076, 0.6778, 0.8119], ["O", 0.8666, 0.2033, 0.9625], ["O", 0.1953, 0.8361, 0.9608], ["O", 0.368, 0.8348, 0.9228], ["O", 0.0891, 0.1316, 0.9041], ["Nb", 0.532, 0.4031, 0.8833], ["Zr", 0.9233, 0.0903, 0.9318], ["Nb", 0.9703, 0.862, 0.6306], ["O", 0.8337, 0.9155, 0.9061], ["Nb", 0.9236, 0.7161, 0.8588], ["O", 0.7087, 0.0353, 0.9297], ["Zr", 0.0935, 0.386, 0.6963], ["Nb", 0.6616, 0.5029, 0.7694], ["O", 0.4412, 0.4719, 0.8629], ["Nb", 0.5421, 0.3678, 0.6318], ["Nb", 0.1841, 0.0765, 0.8832]]}, "structure_after_r2scan": {"lattice_angstrom": [[9.567, 5.524, 0.0], [-9.567, 5.524, 0.0], [0.0, 0.0, 49.156]], "sites_fractional": [["Ga", 0.9971, 0.4999, 0.5734], ["Ga", 0.1655, 0.8391, 0.572], ["Ga", 0.9949, 0.9978, 0.5703], ["Ga", 0.1644, 0.3329, 0.5646], ["Ga", 0.3319, 0.666, 0.5693], ["Ga", 0.34, 0.1688, 0.5706], ["Ga", 0.501, 0.4959, 0.5712], ["Ga", 0.6604, 0.8353, 0.5716], ["Ga", 0.4936, 0.9943, 0.5718], ["Ga", 0.6674, 0.3318, 0.5705], ["Ga", 0.8334, 0.6696, 0.5711], ["Ga", 0.8357, 0.167, 0.5703], ["N", 0.1636, 0.6686, 0.5594], ["N", 0.332, 0.9999, 0.5574], ["N", 0.1679, 0.1659, 0.5587], ["N", 0.3343, 0.498, 0.5576], ["N", 0.4964, 0.8329, 0.5567], ["N", 0.5027, 0.3328, 0.5565], ["N", 0.6638, 0.6684, 0.559], ["N", 0.83, 0.9985, 0.5571], ["N", 0.6643, 0.1618, 0.5587], ["N", 0.8325, 0.5017, 0.5583], ["N", 0.0001, 0.8349, 0.5571], ["N", 0.0001, 0.3362, 0.5568], ["Ga", 0.1653, 0.6671, 0.519], ["Ga", 0.3333, 0.9993, 0.5182], ["Ga", 0.167, 0.1648, 0.5178], ["Ga", 0.3353, 0.5011, 0.5174], ["Ga", 0.5005, 0.8344, 0.5178], ["Ga", 0.5009, 0.3333, 0.5177], ["Ga", 0.6668, 0.6675, 0.5188], ["Ga", 0.8323, 0.9993, 0.518], ["Ga", 0.6655, 0.1654, 0.5186], ["Ga", 0.8333, 0.5005, 0.5186], ["Ga", 0.0003, 0.8331, 0.518], ["Ga", 0.9985, 0.3341, 0.5173], ["N", 0.0, 0.5, 0.5049], ["N", 0.1667, 0.8333, 0.5049], ["N", 0.0, 0.0, 0.5049], ["N", 0.1667, 0.3333, 0.5049], ["N", 0.3333, 0.6667, 0.5049], ["N", 0.3333, 0.1667, 0.5049], ["N", 0.5, 0.5, 0.5049], ["N", 0.6667, 0.8333, 0.5049], ["N", 0.5, 0.0, 0.5049], ["N", 0.6667, 0.3333, 0.5049], ["N", 0.8333, 0.6667, 0.5049], ["N", 0.8333, 0.1667, 0.5049], ["Ga", 0.0, 0.5, 0.4651], ["Ga", 0.1667, 0.8333, 0.4651], ["Ga", 0.0, 0.0, 0.4651], ["Ga", 0.1667, 0.3333, 0.4651], ["Ga", 0.3333, 0.6667, 0.4651], ["Ga", 0.3333, 0.1667, 0.4651], ["Ga", 0.5, 0.5, 0.4651], ["Ga", 0.6667, 0.8333, 0.4651], ["Ga", 0.5, 0.0, 0.4651], ["Ga", 0.6667, 0.3333, 0.4651], ["Ga", 0.8333, 0.6667, 0.4651], ["Ga", 0.8333, 0.1667, 0.4651], ["N", 0.1667, 0.6667, 0.4521], ["N", 0.3333, 1.0, 0.4521], ["N", 0.1667, 0.1667, 0.4521], ["N", 0.3333, 0.5, 0.4521], ["N", 0.5, 0.8333, 0.4521], ["N", 0.5, 0.3333, 0.4521], ["N", 0.6667, 0.6667, 0.4521], ["N", 0.8333, 1.0, 0.4521], ["N", 0.6667, 0.1667, 0.4521], ["N", 0.8333, 0.5, 0.4521], ["N", 0.0, 0.8333, 0.4521], ["N", 1.0, 0.3333, 0.4521], ["Ga", 0.1667, 0.6667, 0.4123], ["Ga", 0.3333, 1.0, 0.4123], ["Ga", 0.1667, 0.1667, 0.4123], ["Ga", 0.3333, 0.5, 0.4123], ["Ga", 0.5, 0.8333, 0.4123], ["Ga", 0.5, 0.3333, 0.4123], ["Ga", 0.6667, 0.6667, 0.4123], ["Ga", 0.8333, 1.0, 0.4123], ["Ga", 0.6667, 0.1667, 0.4123], ["Ga", 0.8333, 0.5, 0.4123], ["Ga", 0.0, 0.8333, 0.4123], ["Ga", 1.0, 0.3333, 0.4123], ["N", 0.0, 0.5, 0.3993], ["N", 0.1667, 0.8333, 0.3993], ["N", 0.0, 0.0, 0.3993], ["N", 0.1667, 0.3333, 0.3993], ["N", 0.3333, 0.6667, 0.3993], ["N", 0.3333, 0.1667, 0.3993], ["N", 0.5, 0.5, 0.3993], ["N", 0.6667, 0.8333, 0.3993], ["N", 0.5, 0.0, 0.3993], ["N", 0.6667, 0.3333, 0.3993], ["N", 0.8333, 0.6667, 0.3993], ["N", 0.8333, 0.1667, 0.3993], ["Ga", 0.0, 0.5, 0.3594], ["Ga", 0.1667, 0.8333, 0.3594], ["Ga", 0.0, 0.0, 0.3594], ["Ga", 0.1667, 0.3333, 0.3594], ["Ga", 0.3333, 0.6667, 0.3594], ["Ga", 0.3333, 0.1667, 0.3594], ["Ga", 0.5, 0.5, 0.3594], ["Ga", 0.6667, 0.8333, 0.3594], ["Ga", 0.5, 0.0, 0.3594], ["Ga", 0.6667, 0.3333, 0.3594], ["Ga", 0.8333, 0.6667, 0.3594], ["Ga", 0.8333, 0.1667, 0.3594], ["N", 0.1667, 0.6667, 0.3464], ["N", 0.3333, 1.0, 0.3464], ["N", 0.1667, 0.1667, 0.3464], ["N", 0.3333, 0.5, 0.3464], ["N", 0.5, 0.8333, 0.3464], ["N", 0.5, 0.3333, 0.3464], ["N", 0.6667, 0.6667, 0.3464], ["N", 0.8333, 1.0, 0.3464], ["N", 0.6667, 0.1667, 0.3464], ["N", 0.8333, 0.5, 0.3464], ["N", 0.0, 0.8333, 0.3464], ["N", 1.0, 0.3333, 0.3464], ["H", 0.3333, 1.0, 0.3257], ["H", 0.1667, 0.1667, 0.3257], ["H", 0.3333, 0.5, 0.3257], ["H", 0.5, 0.8333, 0.3257], ["H", 0.6667, 0.6667, 0.3257], ["H", 0.6667, 0.1667, 0.3257], ["H", 0.8333, 0.5, 0.3257], ["H", 0.0, 0.8333, 0.3257], ["H", 1.0, 0.3333, 0.3257], ["Ga", 0.0013, 0.5052, 0.0006], ["Ga", 0.1705, 0.8371, 0.9991], ["Ga", 0.9989, 0.0023, 0.9979], ["Ga", 0.1657, 0.3331, 0.0063], ["Ga", 0.3361, 0.6701, 0.0013], ["Ga", 0.3366, 0.1664, 0.9997], ["Ga", 0.5035, 0.5013, 0.0022], ["Ga", 0.6664, 0.8349, 0.9994], ["Ga", 0.5006, 1.0, 0.9988], ["Ga", 0.6703, 0.3328, 0.9999], ["Ga", 0.8318, 0.6705, 0.9986], ["Ga", 0.8305, 0.1647, 0.9994], ["N", 0.1695, 0.6703, 0.0138], ["N", 0.3353, 0.9999, 0.0134], ["N", 0.1684, 0.1671, 0.0128], ["N", 0.3338, 0.5008, 0.0134], ["N", 0.5016, 0.8348, 0.0133], ["N", 0.5032, 0.3338, 0.0129], ["N", 0.6676, 0.6703, 0.0139], ["N", 0.8332, 0.0002, 0.0129], ["N", 0.6662, 0.1651, 0.0134], ["N", 0.8346, 0.505, 0.0125], ["N", 0.0018, 0.8364, 0.0113], ["N", 0.9989, 0.335, 0.0128], ["Ga", 0.1672, 0.6681, 0.0529], ["Ga", 0.3339, 0.9992, 0.0525], ["Ga", 0.1668, 0.1645, 0.0531], ["Ga", 0.3347, 0.5017, 0.0537], ["Ga", 0.5012, 0.8347, 0.0526], ["Ga", 0.5006, 0.3326, 0.0526], ["Ga", 0.668, 0.6684, 0.0529], ["Ga", 0.8331, 0.9997, 0.0523], ["Ga", 0.6659, 0.1657, 0.0526], ["Ga", 0.833, 0.5012, 0.0523], ["Ga", 0.0004, 0.8336, 0.0517], ["Ga", 0.9978, 0.3334, 0.0532], ["N", 0.0, 0.5, 0.0659], ["N", 0.1667, 0.8333, 0.0659], ["N", 0.0, 0.0, 0.0659], ["N", 0.1667, 0.3333, 0.0659], ["N", 0.3333, 0.6667, 0.0659], ["N", 0.3333, 0.1667, 0.0659], ["N", 0.5, 0.5, 0.0659], ["N", 0.6667, 0.8333, 0.0659], ["N", 0.5, 0.0, 0.0659], ["N", 0.6667, 0.3333, 0.0659], ["N", 0.8333, 0.6667, 0.0659], ["N", 0.8333, 0.1667, 0.0659], ["Ga", 0.0, 0.5, 0.1057], ["Ga", 0.1667, 0.8333, 0.1057], ["Ga", 0.0, 0.0, 0.1057], ["Ga", 0.1667, 0.3333, 0.1057], ["Ga", 0.3333, 0.6667, 0.1057], ["Ga", 0.3333, 0.1667, 0.1057], ["Ga", 0.5, 0.5, 0.1057], ["Ga", 0.6667, 0.8333, 0.1057], ["Ga", 0.5, 0.0, 0.1057], ["Ga", 0.6667, 0.3333, 0.1057], ["Ga", 0.8333, 0.6667, 0.1057], ["Ga", 0.8333, 0.1667, 0.1057], ["N", 0.1667, 0.6667, 0.1187], ["N", 0.3333, 1.0, 0.1187], ["N", 0.1667, 0.1667, 0.1187], ["N", 0.3333, 0.5, 0.1187], ["N", 0.5, 0.8333, 0.1187], ["N", 0.5, 0.3333, 0.1187], ["N", 0.6667, 0.6667, 0.1187], ["N", 0.8333, 1.0, 0.1187], ["N", 0.6667, 0.1667, 0.1187], ["N", 0.8333, 0.5, 0.1187], ["N", 0.0, 0.8333, 0.1187], ["N", 1.0, 0.3333, 0.1187], ["Ga", 0.1667, 0.6667, 0.1585], ["Ga", 0.3333, 1.0, 0.1585], ["Ga", 0.1667, 0.1667, 0.1585], ["Ga", 0.3333, 0.5, 0.1585], ["Ga", 0.5, 0.8333, 0.1585], ["Ga", 0.5, 0.3333, 0.1585], ["Ga", 0.6667, 0.6667, 0.1585], ["Ga", 0.8333, 1.0, 0.1585], ["Ga", 0.6667, 0.1667, 0.1585], ["Ga", 0.8333, 0.5, 0.1585], ["Ga", 0.0, 0.8333, 0.1585], ["Ga", 1.0, 0.3333, 0.1585], ["N", 0.0, 0.5, 0.1715], ["N", 0.1667, 0.8333, 0.1715], ["N", 0.0, 0.0, 0.1715], ["N", 0.1667, 0.3333, 0.1715], ["N", 0.3333, 0.6667, 0.1715], ["N", 0.3333, 0.1667, 0.1715], ["N", 0.5, 0.5, 0.1715], ["N", 0.6667, 0.8333, 0.1715], ["N", 0.5, 0.0, 0.1715], ["N", 0.6667, 0.3333, 0.1715], ["N", 0.8333, 0.6667, 0.1715], ["N", 0.8333, 0.1667, 0.1715], ["Ga", 0.0, 0.5, 0.2113], ["Ga", 0.1667, 0.8333, 0.2113], ["Ga", 0.0, 0.0, 0.2113], ["Ga", 0.1667, 0.3333, 0.2113], ["Ga", 0.3333, 0.6667, 0.2113], ["Ga", 0.3333, 0.1667, 0.2113], ["Ga", 0.5, 0.5, 0.2113], ["Ga", 0.6667, 0.8333, 0.2113], ["Ga", 0.5, 0.0, 0.2113], ["Ga", 0.6667, 0.3333, 0.2113], ["Ga", 0.8333, 0.6667, 0.2113], ["Ga", 0.8333, 0.1667, 0.2113], ["N", 0.1667, 0.6667, 0.2244], ["N", 0.3333, 1.0, 0.2244], ["N", 0.1667, 0.1667, 0.2244], ["N", 0.3333, 0.5, 0.2244], ["N", 0.5, 0.8333, 0.2244], ["N", 0.5, 0.3333, 0.2244], ["N", 0.6667, 0.6667, 0.2244], ["N", 0.8333, 1.0, 0.2244], ["N", 0.6667, 0.1667, 0.2244], ["N", 0.8333, 0.5, 0.2244], ["N", 0.0, 0.8333, 0.2244], ["N", 1.0, 0.3333, 0.2244], ["H", 0.3333, 1.0, 0.2451], ["H", 0.1667, 0.1667, 0.2451], ["H", 0.3333, 0.5, 0.2451], ["H", 0.5, 0.8333, 0.2451], ["H", 0.6667, 0.6667, 0.2451], ["H", 0.6667, 0.1667, 0.2451], ["H", 0.8333, 0.5, 0.2451], ["H", 0.0, 0.8333, 0.2451], ["H", 1.0, 0.3333, 0.2451], ["O", 0.9718, 0.5945, 0.8814], ["Nb", 0.127, 0.0106, 0.6967], ["O", 0.3385, 0.4842, 0.824], ["O", 0.7986, 0.3992, 0.7566], ["O", 0.1643, 0.3884, 0.8762], ["O", 0.9375, 0.6983, 0.658], ["O", 0.5061, 0.674, 0.9226], ["O", 0.6738, 0.3205, 0.6081], ["O", 0.6092, 0.4838, 0.9168], ["O", 0.8893, 0.9112, 0.6539], ["O", 0.3366, 0.4887, 0.6915], ["Nb", 0.6364, 0.6336, 0.9413], ["O", 0.008, 0.3486, 0.663], ["Zr", 0.8011, 0.0036, 0.6317], ["O", 0.1894, 0.9247, 0.909], ["O", 0.1686, 0.8382, 0.6955], ["Nb", 0.5302, 0.8528, 0.9317], ["O", 0.9901, 0.2995, 0.7312], ["O", 0.8281, 0.0179, 0.8583], ["O", 0.8156, 0.0007, 0.803], ["O", 0.5989, 0.743, 0.8421], ["O", 0.6176, 0.3062, 0.8648], ["Nb", 0.2458, 0.337, 0.8512], ["O", 0.0743, 0.2366, 0.8299], ["O", 0.9724, 0.9917, 0.6072], ["O", 0.8031, 0.568, 0.7102], ["O", 0.5259, 0.7716, 0.7866], ["Nb", 0.8794, 0.1562, 0.8303], ["O", 0.2611, 0.6641, 0.6525], ["O", 0.6992, 0.15, 0.8257], ["Nb", 0.7686, 0.5679, 0.6736], ["O", 0.4982, 0.988, 0.9614], ["O", 0.7439, 0.1153, 0.6515], ["O", 0.5648, 0.8559, 0.8877], ["O", 0.5517, 0.178, 0.9189], ["O", 0.872, 0.1799, 0.6066], ["O", 0.5788, 0.4881, 0.6582], ["O", 0.8156, 0.3846, 0.9113], ["O", 0.6501, 0.825, 0.9617], ["O", 0.1656, 0.99, 0.6543], ["Nb", 0.1891, 0.6715, 0.9444], ["O", 0.7084, 0.7033, 0.6866], ["O", 0.9223, 0.2813, 0.793], ["O", 0.3611, 0.6598, 0.6054], ["O", 0.3784, 0.1743, 0.6072], ["Nb", 0.7298, 0.3302, 0.8349], ["O", 0.5772, 0.6698, 0.7277], ["O", 0.5473, 0.7674, 0.6575], ["O", 0.9301, 0.2409, 0.9154], ["O", 0.7565, 0.6815, 0.8712], ["Nb", 0.2412, 0.7271, 0.6882], ["Nb", 0.3317, 0.0222, 0.6349], ["O", 0.9932, 0.0302, 0.962], ["Zr", 0.8612, 0.3207, 0.636], ["Nb", 0.4982, 0.6581, 0.693], ["O", 0.7931, 0.6501, 0.7591], ["Nb", 0.7812, 0.7281, 0.7256], ["O", 0.6175, 0.567, 0.8013], ["O", 0.7449, 0.4014, 0.6557], ["O", 0.3814, 0.9145, 0.6569], ["O", 0.339, 0.1441, 0.9637], ["Nb", 0.6944, 0.9325, 0.774], ["O", 0.8546, 0.5376, 0.8306], ["O", 0.4404, 0.9522, 0.6086], ["Nb", 0.71, 0.8423, 0.8763], ["O", 0.1032, 0.1703, 0.6904], ["O", 0.8593, 0.7068, 0.6076], ["O", 0.4487, 0.19, 0.6544], ["O", 0.5064, 0.454, 0.6069], ["O", 0.9774, 0.4677, 0.6091], ["O", 0.4183, 0.7682, 0.7042], ["O", 0.9542, 0.8771, 0.7156], ["O", 0.3367, 0.6718, 0.9634], ["O", 0.9015, 0.3248, 0.8525], ["Nb", 0.7346, 0.2351, 0.935], ["O", 0.1281, 0.5577, 0.7034], ["O", 0.6415, 0.8703, 0.6079], ["O", 0.2362, 0.1609, 0.8558], ["O", 0.0435, 0.87, 0.8586], ["O", 0.6363, 0.3339, 0.8043], ["Zr", 0.9923, 0.4111, 0.8922], ["O", 0.3371, 0.1842, 0.9048], ["Nb", 0.4293, 0.7898, 0.6329], ["Zr", 0.3571, 0.0304, 0.9362], ["O", 0.7829, 0.8869, 0.7499], ["O", 0.2591, 0.0879, 0.7195], ["O", 0.7967, 0.6789, 0.9621], ["O", 0.1491, 0.5688, 0.913], ["O", 0.1616, 0.8829, 0.6092], ["Nb", 0.8637, 0.2763, 0.7582], ["O", 0.5299, 0.3906, 0.7526], ["O", 0.5061, 0.5142, 0.9651], ["O", 0.0384, 0.5368, 0.9642], ["O", 0.7015, 0.0913, 0.7581], ["O", 0.7015, 0.3226, 0.964], ["Nb", 0.5112, 0.6363, 0.813], ["O", 0.8356, 0.1691, 0.9626], ["O", 0.1912, 0.8357, 0.9613], ["O", 0.3603, 0.8381, 0.922], ["O", 0.0292, 0.0648, 0.9014], ["Nb", 0.5104, 0.3305, 0.8938], ["Zr", 0.8884, 0.0518, 0.9327], ["Nb", 0.9835, 0.8494, 0.6312], ["O", 0.7799, 0.8506, 0.9123], ["Nb", 0.9098, 0.675, 0.8585], ["O", 0.6842, 0.032, 0.9236], ["Zr", 0.1118, 0.3572, 0.6951], ["Nb", 0.6736, 0.4633, 0.7728], ["O", 0.436, 0.4086, 0.8711], ["Nb", 0.5504, 0.3509, 0.6313], ["Nb", 0.1468, 0.0228, 0.8845]]}, "definitions": "The barrier for holes is the channel's valence edge less the insulator's, and that for electrons is the insulator's conduction edge less the channel's. By our own rule, the glass's valence edge passes over one filled level for every 20 anions, which in oxides usually puts it 0.2 to 0.7 eV under the highest, and with nitrogen can put it further. Its conduction edge passes over up to as many empty levels that are spread over fewer than ten atoms.", "run_times": ["r²SCAN and HSE06 on the channel's crystal (4 atoms): 11 s on 16 vCPUs (Intel Xeon).", "melt, quench and vibrations of the glass with PET-MAD, 6 runs (102 atoms): 2,192 to 2,818 s each on 4 vCPUs (AMD EPYC).", "r²SCAN relaxation of the glass in the DFT code, 6 runs (102 atoms): 332 to 921 s each on 16 vCPUs (AMD EPYC, Intel Xeon).", "levels of the glass in the DFT code, once with HSE06 and twice with dielectric-dependent PBE0, 6 runs (102 atoms): 300 to 539 s each on 16 vCPUs (AMD EPYC).", "melt and quench of the insulator on the channel with PET-MAD, 10 runs (279 atoms): 757 to 2,147 s each on 16 vCPUs (AMD EPYC, Intel Xeon).", "r²SCAN relaxation of the stack in the DFT code, 10 runs (369 atoms): 416 to 906 s each on 16 vCPUs (AMD EPYC, Intel Xeon)."]}